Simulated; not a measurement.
{"title": "GaCl₃(g) → GaCl₂* + Cl*, at neighbouring atoms of two dimers in one row (bare Ge and bare Sn) on otherwise H-covered Ge(001)-2×1", "sort": "dissociative adsorption", "process": "epitaxy on Ge from the vapour, or its doping, pretreatment or contamination", "equation": "GaCl₃(g) → GaCl₂* + Cl*", "surface": "H-covered Ge(001)-2×1: rows of dimers, eight to a cell. Each dangling bond bears H, except at the reacting site. The site is neighbouring atoms of two dimers in one row (Ge and Sn), which are bare. What it costs to uncover a site isn't counted. In the equation, * marks a group on the surface.", "molecules": ["gallium trichloride"], "series": [{"series": "dissociative adsorption, as the reaction changes (crystal: Ge; face: (001)-2×1; cover of the other sites: H; at neighbouring atoms of two dimers in one row (bare Ge and bare Sn))", "what_changes": "the reaction", "here": "GaCl₃(g) → GaCl₂* + Cl*"}, {"series": "dissociative adsorption, as the site changes (reaction: GaCl₃(g) → GaCl₂* + Cl*; crystal: Ge; face: (001)-2×1; cover of the other sites: H; site's atoms: Ge and Sn)", "what_changes": "the site", "here": "at neighbouring atoms of two dimers in one row (bare Ge and bare Sn)"}], "method": {"slab": "The slab has 7 atomic layers, and was built at the bulk's r²SCAN+rVV10 lattice constants. Its lowest two layers are held, as is the underside's ending of H. The top's reconstruction and cover were chosen, and weren't tested against others. For this record DFT relaxed all but the 64 held atoms of the slab's 158 (SnGe₁₁₁H₄₆), in a periodic cell of 16.00 by 16.00 Å at 90° (2.56 nm²) that is 25 Å high.", "dft": "Plane-wave PAW DFT in our DFT code, with a cutoff of 510 eV (around which the plane waves fade out), the single k-point (0.25, 0.25), Gaussian smearing of 0.02 eV and a dipole correction. Each gas is one molecule in a box, at the same cutoff. Structures were converged on r²SCAN+rVV10's own forces, to 0.03 eV/Å unless a doubt says otherwise, by our optimiser, in which a learned potential only chooses the next point. Each energy is then a single point with a search for lower electronic states, magnetic ones included. The values in HSE06-D3(BJ), rev-vdW-DF2 and RPBE are such single points on r²SCAN+rVV10's structures, and not those methods' own minima or saddles. RPBE has no dispersion term, so can put a state that dispersion binds, as it does a large adsorbed molecule, far too high.", "search": "Paths were searched with the potential PET-MAD (PET-MAD-S 1.6, learned from r²SCAN without spin), with D3(BJ) added. From 2 choices of reacting atoms it relaxed 107 poses with the bonds half made, tried to climb from 16 of them to saddles, and drove the bonds from 26 other starts, and found 33 paths, repeats included. The choices were of these sorts: GaCl₂ goes to the Ge atom and Cl to the Sn atom; GaCl₂ goes to the Sn atom and Cl to the Ge atom. 2 of the lowest paths were then tried in DFT. The record gives one that runs downhill from the gas if there is one, and otherwise the lowest, preferring those without side reactions. A lower path, or another reaction altogether, may exist. Any barrier between the gas and the path's start wasn't searched for in DFT.", "clusters": "A value “on a cluster” is the slab's in HSE06-D3(BJ), plus the named method's less HSE06-D3(BJ)'s on H14Cl3GaGe8Sn, which is cut from each structure around the reacting atoms, with H on its 12 cut bonds. A gas is its own cluster. Those runs are our DFT code's, all-electron and scalar-relativistic, with the functionals in x2c-TZVPPall with added diffuse functions, and with no counterpoise correction. Whatever the cluster leaves out, such as most of a molecule's binding by dispersion, stays the hybrid's.", "warnings": "The optimiser's points go through the program's interface for dynamics, which can warn of a trajectory's energy whenever the search jumps to an unrelated structure. A real change of electronic state at a given structure shows against its single point, and is then listed as a doubt."}, "known_errors": ["This sort of step missed our check against measurements. Against 3 measured activation energies of hydrides' and HCl's sticking on Si(001) and Ge(001), with zero-point terms added and the lowest of our mechanisms for each, r²SCAN+rVV10 was off by 0.33 eV on average (98% of their mean size), and too low in each. On the same structures the error was 0.26 eV (77%) in HSE06-D3(BJ), 0.21 eV (62%) in rev-vdW-DF2, 0.19 eV (57%) in RPBE. An apparent activation energy of sticking is only a rough measure of the saddle's energy from the gas.", "In 94 random steps of this kind, a second search with two to four times the tries found a path more than 0.1 eV lower, or one with no barrier, in 6, where barriers averaged 1.0 eV. Six slower ones hadn't ended, and neither search can find a mechanism that wasn't among its routes.", "On our structures, mostly of non-metals, VASP's single points repeated 133 of r²SCAN+rVV10's barriers to 0.008 eV on average (1% of their mean size), and 159 reaction energies to 0.012 eV (1%). A finer k-mesh moved such values by under 0.01 eV on average (under 1%), and by 0.17 eV at most.", "Energies are electronic ones, extrapolated to no smearing, with no zero-point, thermal or entropy terms and no spin–orbit coupling. They hold for this slab and coverage, and the slab's size wasn't varied for this case."], "doubts": ["Some of these results are doubtful; see the notes after them."], "reacting_bonds": {"site_and_mechanism": "GaCl₂ goes to the Ge atom and Cl to the Sn atom", "bonds_to_form": ["Ga159–Ge11", "Cl160–Sn15"], "bonds_to_break": ["Ga159–Cl160"]}, "outcome": "No saddle was found, and the barrier is unknown. The atoms were dragged into the product's bonding, and fell out of it when they were let go.", "values": [{"quantity": "barrier", "definition": "No saddle was found, in r²SCAN+rVV10. The other methods didn't test that.", "eV": null}], "states": {"about": "All of these are r²SCAN+rVV10's, unless a key names another method. An atom's number is its place in the cell, and a bonded neighbour is any atom within about 1.3 times the sum of the covalent radii, which at a saddle can be a mere contact. Energies count from the surface before the step, with any arriving gas far away. Stiff vibrations are the harmonic ones above 1300 cm⁻¹, of the atoms around the reacting bonds alone. Bader's charges are left out where their basins were doubtful, and on a slab with covalent bonds between like atoms, where their signs can mislead. Löwdin's are on another scale, and are too positive by the electrons that their orbitals miss, as their mean shows. A slab's gap and edges are those of the whole thin slab at its k-points, surface states and underside included, so they aren't the material's own. Those points omit Γ, so they can overstate even the slab's gap, and serve only to compare states. Where a molecule has no bound empty level, its LUMO is a state of its box. The dipole is the whole cell's, and is positive where its positive end is on top.", "in_order": [{"state": "the surface before the step", "is": "a minimum", "stiff_vibrations_per_cm": [2019, 2049], "bonded_neighbours_Å": {"Ge11": "Ge27 2.40, Ge23 2.41, Ge12 2.50", "Sn15": "Ge31 2.71, Ge27 2.72, Ge16 2.77"}, "loewdin_charges_e": {"Ge11": 0.2, "Sn15": 0.08, "mean of all atoms": 0.03}, "gap_eV": {"r²SCAN+rVV10": 0.88, "HSE06-D3(BJ)": 1.23}, "band_edges_from_the_vacuum_eV": {"r²SCAN+rVV10": {"highest_filled": -5.06, "lowest_empty": -4.17}, "HSE06-D3(BJ)": {"highest_filled": -5.19, "lowest_empty": -3.97}}, "dipole_e_Å": 0.15}, {"state": "the arriving gas", "is": "a molecule of GaCl₃", "lengths_Å": {"Ga159–Cl160": 2.1}, "bonded_neighbours_Å": {"Ga159": "Cl160 2.10, Cl161 2.10, Cl162 2.10", "Cl160": "Ga159 2.10"}, "loewdin_charges_e": {"Ga159": 0.85, "Cl160": -0.21, "mean of all atoms": 0.05}, "homo_lumo_gap_eV": {"r²SCAN+rVV10": 5.66, "HSE06-D3(BJ)": 6.6}}, {"state": "the path's start", "is": "a minimum", "energy_eV": -2.3, "lengths_Å": {"Ga159–Ge11": 2.43, "Cl160–Sn15": 2.49, "Ga159–Cl160": 2.52}, "stiff_vibrations_per_cm": [2072, 2077], "bonded_neighbours_Å": {"Ge11": "Ga159 2.43, Ge27 2.43, Ge23 2.46, Ge12 2.50", "Sn15": "Cl160 2.49, Ge27 2.59, Ge31 2.63, Ge16 2.67", "Ga159": "Cl162 2.16, Cl161 2.16, Cl160 2.52, Ge11 2.43", "Cl160": "Sn15 2.49, Ga159 2.52"}, "loewdin_charges_e": {"Ge11": -0.06, "Sn15": 0.5, "Ga159": 0.54, "Cl160": -0.21, "mean of all atoms": 0.03}, "gap_eV": {"r²SCAN+rVV10": 1.76, "HSE06-D3(BJ)": 2.15}, "dipole_e_Å": -0.61}, {"state": "the path's end", "is": "no minimum, but the point to which the atoms were dragged", "energy_eV": -2.25, "lengths_Å": {"Ga159–Ge11": 2.42, "Cl160–Sn15": 2.43, "Ga159–Cl160": 2.9}}]}, "structures": {"about": "Positions in Å of the reacting groups and the atoms that hold them, with the vacuum along +z. The slab is periodic in its plane, so two bonded atoms may be printed a cell apart. The minima and saddles are r²SCAN+rVV10's.", "the path's start": "Ge11 8.76 8.01 15.39; Ge12 11.26 8.00 15.33; Sn15 8.79 11.91 15.34; Ge16 11.46 11.98 15.38; Ge23 8.11 6.01 14.12; Ge27 8.11 9.85 13.94; Ge31 8.05 14.11 14.12; Ga159 8.08 8.67 17.63; Cl160 7.93 11.19 17.57; Cl161 6.08 8.26 18.32; Cl162 9.59 8.49 19.17"}, "notes_on_the_results": {"doubts": ["The path's start is a minimum at -2.30 eV in r²SCAN+rVV10, in which Ga159–Cl160 parted already. No saddle was located for that, and the path covers only the way on from there."]}, "run_times": ["relaxations with the learned potential PET-MAD and D3(BJ) (158 atoms): 47 s on 8 vCPUs (AMD EPYC).", "r²SCAN+rVV10 relaxation in our DFT code, with the learned potential PET-MAD choosing the steps, 11 runs (158 to 162 atoms): 155 to 2,002 s each on 16 vCPUs (AMD EPYC, Intel Xeon).", "r²SCAN+rVV10 single point in our DFT code, with a search for lower electronic states, 11 runs (158 to 162 atoms): 252 to 726 s each on 16 vCPUs (AMD EPYC, Intel Xeon).", "search for the step's paths with the learned potential PET-MAD and D3(BJ) (162 atoms): 3,236 s on 16 vCPUs (Intel Xeon).", "r²SCAN+rVV10 relaxation of a molecule in our DFT code, with the learned potential PET-MAD choosing the steps (4 atoms): 15 s on 8 vCPUs (AMD EPYC).", "r²SCAN+rVV10 single point of a molecule in our DFT code, with a search for lower electronic states (4 atoms): 17 s on 8 vCPUs (AMD EPYC).", "r²SCAN+rVV10 search for saddles and their ends in our DFT code, with the learned potential PET-MAD choosing the steps (162 atoms): 6,149 s on 16 vCPUs (Intel Xeon).", "rev-vdW-DF2 single point of a molecule in our DFT code, with a search for lower electronic states (4 atoms): 13 s on 8 vCPUs (AMD EPYC).", "RPBE single point of a molecule in our DFT code, with a search for lower electronic states (4 atoms): 8 s on 8 vCPUs (AMD EPYC).", "HSE06-D3(BJ) single point of a molecule in our DFT code, with a search for lower electronic states (4 atoms): 15 s on 8 vCPUs (AMD EPYC).", "rev-vdW-DF2 single point in our DFT code, with a search for lower electronic states, 2 runs (158 to 162 atoms): 209 to 641 s each on 16 vCPUs (Intel Xeon).", "RPBE single point in our DFT code, with a search for lower electronic states, 2 runs (158 to 162 atoms): 324 to 343 s each on 16 vCPUs (AMD EPYC 9755, Intel Xeon).", "HSE06-D3(BJ) single point in our DFT code, with a search for lower electronic states, 2 runs (158 to 162 atoms): 39 to 41 s each on one H100.", "r²SCAN+rVV10 force constants by finite differences in our DFT code (4 atoms): 50 s on 8 vCPUs (AMD EPYC).", "r²SCAN+rVV10 force constants by finite differences in our DFT code, 2 runs (158 to 162 atoms): 1,137 to 2,035 s each on 16 vCPUs (AMD EPYC).", "search for the lowest product with the learned potential PET-MAD and D3(BJ) (162 atoms): 299 s on 16 vCPUs (AMD EPYC).", "single points of a molecule or a capped cluster in HSE06-D3(BJ), ωB97M-V, r²SCAN+rVV10, in a triple-zeta basis, in our DFT code, 2 runs (4 to 23 atoms): 9 to 65 s each on 8 vCPUs (AMD EPYC, AMD EPYC 9755).", "single points of a molecule or a capped cluster in HSE06-D3(BJ), ωB97M-V, r²SCAN+rVV10, in a triple-zeta basis, in our DFT code (27 atoms): 42 s on 16 vCPUs (Intel Xeon)."]}